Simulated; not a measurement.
{"formula": "Ni2MnIn", "space_group": "Fm-3m", "property": "relaxed structure and ground state", "method": {"name": "r²SCAN+rVV10", "program": "dft", "in_general": "The crystal is relaxed with density functional theory in a plane-wave PAW code, using r²SCAN+rVV10, with spin. That is r²SCAN, a meta-GGA functional, with the nonlocal rVV10 term for dispersion forces. DFT starts from a learned potential's guess (PET-MAD or PET-OMat) where that lies near the starting structure, and from the starting structure too where the guess goes far. A few collinear magnetic orders are tried wherever a moment survives, and the relaxation keeps the starting symmetry unless such an order lowers it. All this is at 0 K, for perfectly ordered crystals, without zero-point energy, spin–orbit coupling or a Hubbard U.", "caveats": ["In our tests, without rVV10, r²SCAN made most magnetic metals' net moments too large, a few by over half. A weak moment can be several times too large, and even a large one may not be real."]}, "notes": ["In our tests, without rVV10, r²SCAN made most magnetic metals' net moments too large, a few by over half. A weak moment can be several times too large, and even a large one may not be real."], "structure": {"cell": {"a": 6.001}, "sites": [["Ni", "8c", 0.25, 0.25, 0.25], ["Mn", "4a", 0, 0, 0], ["In", "4b", 0.5, 0.5, 0.5]], "relaxed_in": "r²SCAN+rVV10", "starting_structure": "a measured one from the Crystallography Open Database", "before_relaxation": {"space_group": "Fm-3m", "cell": {"a": 6.075}, "sites": [["Ni", "8c", 0.25, 0.25, 0.25], ["Mn", "4a", 0, 0, 0], ["In", "4b", 0.5, 0.5, 0.5]]}}, "values": {"volume_Å3_per_atom": 13.51, "density_g_per_cm3": 8.83, "formation_energy_eV_per_atom": -0.218, "cohesive_energy_eV_per_atom": 4.2, "band_gap_eV": 0.0, "magnetic_order": "ferromagnetic", "net_spin_moment_μB_per_formula_unit": 4.81, "largest_atomic_spin_moment_μB": 3.82}, "measured": ["Measured at an unlisted temperature: a = 6.075 Å (Buschow et al., Journal of Magnetism and Magnetic Materials 38, 1, 1983; COD 1537968). The relaxed volume is 3.6% smaller."], "notes_on_the_results": {"notes": ["Relaxed Ni₂MnIn: space group Fm-3m, 4 atoms in the primitive cell, 13.51 Å³ per atom, 8.83 g/cm³", "Neighbours: Ni has 4 Mn at 2.60 Å, 4 In at 2.60 Å and 6 Ni at 3.00 Å. Mn has 8 Ni at 2.60 Å and 6 In at 3.00 Å. In has 8 Ni at 2.60 Å and 6 Mn at 3.00 Å.", "Formation energy: −0.218 eV per atom, from ferromagnetic fcc Ni (space group Fm-3m), antiferromagnetic δ-Mn (space group Im-3m, lower in r²SCAN+rVV10 than its usual form) and fcc In (space group Fm-3m).", "Magnetism: ferromagnetic, with a net moment of 4.81 μB per formula unit (μ₀M = 1.038 T). The moments within atomic spheres, whose radii are about 0.4 of each atom's shortest bond and so grow with it, are Ni 0.52, Mn 3.82 μB.", "This is the lowest state found from six collinear starts. On the structure relaxed from parallel spins, rougher runs with fewer k-points give the states these energies in meV per Ni or Mn atom, by the share of Mn–Mn pairs that are opposed: parallel, 0; 1/4 at 4.24 Å and half at 6.00 Å, +21; half at 4.24 Å and all at 6.00 Å, +35; 2/3 at 4.24 Å and 1/3 at 6.00 Å, +42. With each relaxed and with the full k-points, the best other state of short period lies 32 meV per Ni or Mn atom higher. An order that turns over less often, as with two layers up and two down, or unevenly, as with one spin in four, lies closer to parallel spins, at +21 meV per Ni or Mn atom in the rougher runs, but isn't counted as the best other state. The list leaves out further states, from +46 up.", "Band gap (r²SCAN+rVV10): none, so it is a metal. The density of states at the Fermi level, averaged over about 0.1 eV, is 0.81 per eV per atom. Its spin polarisation is 57%, in favour of the minority spin."]}, "run_times": {"this_calculation": ["r²SCAN+rVV10 single point, 6 runs (spin-polarised): from 5 s (4 atoms, 6×6×6 k-mesh) to 19 s (8 atoms, 432 k-points, light settings) on 4 vCPUs (AMD EPYC), summing to 58 s.", "r²SCAN+rVV10 single point, 3 runs (spin-polarised): from 5 s (16 atoms, 256 k-points, light settings) to 19 s (8 atoms, 864 k-points) on 16 vCPUs, summing to 32 s.", "r²SCAN+rVV10 relaxation (4 atoms, 9×9×9 k-mesh, spin-polarised, 4 steps): 8 s on 4 vCPUs (AMD EPYC).", "r²SCAN+rVV10 relaxation, 2 runs (spin-polarised): 5 s (8 atoms, 392 k-points, 5 steps) and 7 s (4 atoms, 16×16×16 k-mesh, 4 steps) on 16 vCPUs (AMD EPYC).", "r²SCAN+rVV10 single point (4 atoms, 9×9×9 k-mesh, spin-polarised, light settings): 11 s on 4 vCPUs (Intel Xeon).", "r²SCAN+rVV10 single point with band energies (4 atoms, 16×16×16 k-mesh, bands at 145 k-points, spin-polarised): 18 s on 4 vCPUs (AMD EPYC).", "Together these used 18 vCPU-minutes."]}}